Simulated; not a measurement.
{"series": "On surfaces of GaF₃, SiCl₂(CH₃)₂ hands one Cl to a metal atom, and leaves with one of the surface's halogen atoms", "what_changes": "the face or the site", "about": "These values are gathered from the members' own records, and the series may have further members that aren't given here. A pair of members is compared in the methods that have both. The methods disagree on it if two put it in opposite orders, each by more than any stated margin, and it's otherwise too close to tell if one is within that margin. Signs are counted likewise. A percentage is null where the mean size is within the margin. Agreement between methods doesn't show that they're right.", "quantities": [{"quantity": "the barrier from the lowest earlier minimum on the surface to the saddle, in eV", "methods_and_checks": ["A model of a step in thermal atomic layer etching. Materials and reagents are varied systematically, so this pair needn't be a known or workable etch. A star marks what is bound to the surface. Each gas is the one written molecule, though some would condense or form dimers, as those of Al and Ga do strongly. Plane-wave PAW DFT on slabs in the DFT code, with no zero-point terms. A learned potential proposed the structures, r²SCAN+rVV10 converged them, and any other method is a single point on those. This sort missed our check against the temperatures at which chlorosilanes begin to exchange Cl for F on fluoride powders, which tests only an order. Over 14 cases, the path's highest point over the free reagent in r²SCAN+rVV10 put 16 of 22 like pairs (73%) in the measured order, where the mark was 75% and chance gives 50%. No other reagent or sort of surface was tested. Si(CH₃)₄, which doesn't react, lay above SiCl₄ on 5 of the 5 fluorides that have both values, where the mark was 5 of 6. No single step's measured barrier was found. RPBE has no dispersion term, so can put a state that dispersion binds, as it does a large adsorbed molecule, far too high. The methods' agreement is therefore also counted without it. A search with twice the effort and another seed led DFT to a highest saddle or a product over 0.1 eV lower in 8 of 28 repeated cases (by up to 1.19 eV), and to another sort of outcome in 3. On bare oxides alone, it found a lower one in 4 of 7. "], "members": [{"member": "GaF₃(01-12) at its fivefold site", "note": "F* + SiCl₂(CH₃)₂ → Cl* + SiFCl(CH₃)₂. Si goes to a terminal F that isn't bonded to that Ga atom. Once the gas had left, the ligand moved to another atom.", "r²SCAN+rVV10": 0.45, "HSE06-D3(BJ)": 0.5, "rev-vdW-DF2": 0.48, "RPBE": 0.64, "ωB97M-V": 0.45}, {"member": "GaF₃(01-12) at its sixfold site", "note": "F* + SiCl₂(CH₃)₂ → Cl* + SiFCl(CH₃)₂. Si goes to a terminal F of the same Ga atom. Another pose relaxed to a reacted state, so there may be an easier way. DFT also followed a path whose top lies 0.62 eV lower. Its path's highest saddle is another motion's."}, {"member": "GaF₃(01-12) with one added GaF₃ unit", "note": "F* + SiCl₂(CH₃)₂ → Cl* + SiFCl(CH₃)₂. Si goes to a bridging F of the same Ga atom. The path starts with the metal atom's site already opened, whose barrier is unknown. No path was converged up to one of its minima, so a higher saddle may lie there. Its own record lists a doubt. It counts from the gas bound at another site.", "r²SCAN+rVV10": 1.26, "HSE06-D3(BJ)": 1.19, "rev-vdW-DF2": 1.12, "RPBE": 1.08, "ωB97M-V": 1.22}, {"member": "amorphous GaF₃", "note": "F* + SiCl₂(CH₃)₂ → Cl* + SiFCl(CH₃)₂. Si goes to a terminal F of the same Ga atom. Its own record lists a doubt.", "r²SCAN+rVV10": 0.34, "HSE06-D3(BJ)": 0.31, "rev-vdW-DF2": 0.3, "RPBE": 0.36, "ωB97M-V": 0.3}], "agreement": {"margin": 0.03, "all methods but RPBE": {"on_each_member's_sign": {"agree": 3, "disagree": 0}, "on_each_pair's_order": {"agree": 3, "disagree": 0}}, "all methods": {"on_each_member's_sign": {"agree": 3, "disagree": 0}, "on_each_pair's_order": {"agree": 3, "disagree": 0}}, "HSE06-D3(BJ) against r²SCAN+rVV10": {"on_each_member's_sign": {"agree": 3, "disagree": 0}, "on_each_pair's_order": {"agree": 3, "disagree": 0}, "mean_difference": -0.0167, "mean_absolute_difference_as_percent_of_the_mean_size": 7.3, "mean_absolute_difference_in_changes_between_members_as_percent_of_their_mean_size": 13.0}, "rev-vdW-DF2 against r²SCAN+rVV10": {"on_each_member's_sign": {"agree": 3, "disagree": 0}, "on_each_pair's_order": {"agree": 3, "disagree": 0}, "mean_difference": -0.05, "mean_absolute_difference_as_percent_of_the_mean_size": 10.2, "mean_absolute_difference_in_changes_between_members_as_percent_of_their_mean_size": 18.5}, "ωB97M-V against r²SCAN+rVV10": {"on_each_member's_sign": {"agree": 3, "disagree": 0}, "on_each_pair's_order": {"agree": 3, "disagree": 0}, "mean_difference": -0.0267, "mean_absolute_difference_as_percent_of_the_mean_size": 3.9, "mean_absolute_difference_in_changes_between_members_as_percent_of_their_mean_size": 4.3}, "RPBE against r²SCAN+rVV10": {"on_each_member's_sign": {"agree": 3, "disagree": 0}, "on_each_pair's_order": {"agree": 3, "disagree": 0}, "mean_difference": 0.01, "mean_absolute_difference_as_percent_of_the_mean_size": 19.0, "mean_absolute_difference_in_changes_between_members_as_percent_of_their_mean_size": 40.2}}}, {"quantity": "the largest rise on the whole way from the reactants to the products, any desorption included, in eV", "methods_and_checks": ["A model of a step in thermal atomic layer etching. Materials and reagents are varied systematically, so this pair needn't be a known or workable etch. A star marks what is bound to the surface. Each gas is the one written molecule, though some would condense or form dimers, as those of Al and Ga do strongly. Plane-wave PAW DFT on slabs in the DFT code, with no zero-point terms. A learned potential proposed the structures, r²SCAN+rVV10 converged them, and any other method is a single point on those. This sort missed our check against the temperatures at which chlorosilanes begin to exchange Cl for F on fluoride powders, which tests only an order. Over 14 cases, the path's highest point over the free reagent in r²SCAN+rVV10 put 16 of 22 like pairs (73%) in the measured order, where the mark was 75% and chance gives 50%. No other reagent or sort of surface was tested. Si(CH₃)₄, which doesn't react, lay above SiCl₄ on 5 of the 5 fluorides that have both values, where the mark was 5 of 6. No single step's measured barrier was found. RPBE has no dispersion term, so can put a state that dispersion binds, as it does a large adsorbed molecule, far too high. The methods' agreement is therefore also counted without it. A search with twice the effort and another seed led DFT to a highest saddle or a product over 0.1 eV lower in 8 of 28 repeated cases (by up to 1.19 eV), and to another sort of outcome in 3. On bare oxides alone, it found a lower one in 4 of 7. "], "members": [{"member": "GaF₃(01-12) at its fivefold site", "note": "F* + SiCl₂(CH₃)₂ → Cl* + SiFCl(CH₃)₂. Si goes to a terminal F that isn't bonded to that Ga atom. Once the gas had left, the ligand moved to another atom. In r²SCAN+rVV10 it is the leaving molecule's desorption (with any later settling of the surface), after the exchange, from the most strongly bound state that a separate search found, into which no path was calculated. Along the path alone it's 0.98 eV.", "r²SCAN+rVV10": 1.38, "HSE06-D3(BJ)": 1.25, "rev-vdW-DF2": 1.11, "RPBE": 0.77, "ωB97M-V": 1.35}, {"member": "GaF₃(01-12) at its sixfold site", "note": "F* + SiCl₂(CH₃)₂ → Cl* + SiFCl(CH₃)₂. Si goes to a terminal F of the same Ga atom. Another pose relaxed to a reacted state, so there may be an easier way. DFT also followed a path whose top lies 0.62 eV lower. Its own record lists a doubt.", "r²SCAN+rVV10": 1.27, "HSE06-D3(BJ)": 1.14, "rev-vdW-DF2": 1.0, "RPBE": 0.7, "ωB97M-V": 1.25}, {"member": "GaF₃(01-12) with one added GaF₃ unit", "note": "F* + SiCl₂(CH₃)₂ → Cl* + SiFCl(CH₃)₂. Si goes to a bridging F of the same Ga atom. The path starts with the metal atom's site already opened, whose barrier is unknown. No path was converged up to one of its minima, so a higher saddle may lie there. A rearrangement probably hides the desorption's cost, so it may be far too low. In r²SCAN+rVV10 it is the leaving molecule's desorption (with any later settling of the surface), after the exchange, from the most strongly bound state that a separate search found, into which no path was calculated. Along the path alone it's 1.26 eV. Its own record lists a doubt.", "r²SCAN+rVV10": 1.36, "HSE06-D3(BJ)": 1.22, "rev-vdW-DF2": 1.12, "RPBE": 1.38, "ωB97M-V": 1.32}, {"member": "amorphous GaF₃", "note": "F* + SiCl₂(CH₃)₂ → Cl* + SiFCl(CH₃)₂. Si goes to a terminal F of the same Ga atom. In r²SCAN+rVV10 it is the leaving molecule's desorption (with any later settling of the surface), after the exchange, from the most strongly bound state that a separate search found, into which no path was calculated. Along the path alone it's 0.41 eV. Its own record lists a doubt.", "r²SCAN+rVV10": 0.63, "HSE06-D3(BJ)": 0.59, "rev-vdW-DF2": 0.45, "RPBE": 0.6, "ωB97M-V": 0.61}], "agreement": {"margin": 0.03, "all methods but RPBE": {"on_each_member's_sign": {"agree": 4, "disagree": 0}, "on_each_pair's_order": {"agree": 5, "disagree": 0, "too_close_to_tell": 1}}, "all methods": {"on_each_member's_sign": {"agree": 4, "disagree": 0}, "on_each_pair's_order": {"agree": 5, "disagree": 0, "too_close_to_tell": 1}}, "HSE06-D3(BJ) against r²SCAN+rVV10": {"on_each_member's_sign": {"agree": 4, "disagree": 0}, "on_each_pair's_order": {"agree": 5, "disagree": 0, "too_close_to_tell": 1}, "mean_difference": -0.11, "mean_absolute_difference_as_percent_of_the_mean_size": 9.5, "mean_absolute_difference_in_changes_between_members_as_percent_of_their_mean_size": 12.8}, "rev-vdW-DF2 against r²SCAN+rVV10": {"on_each_member's_sign": {"agree": 4, "disagree": 0}, "on_each_pair's_order": {"agree": 5, "disagree": 0, "too_close_to_tell": 1}, "mean_difference": -0.24, "mean_absolute_difference_as_percent_of_the_mean_size": 20.7, "mean_absolute_difference_in_changes_between_members_as_percent_of_their_mean_size": 12.8}, "ωB97M-V against r²SCAN+rVV10": {"on_each_member's_sign": {"agree": 4, "disagree": 0}, "on_each_pair's_order": {"agree": 5, "disagree": 0, "too_close_to_tell": 1}, "mean_difference": -0.0275, "mean_absolute_difference_as_percent_of_the_mean_size": 2.4, "mean_absolute_difference_in_changes_between_members_as_percent_of_their_mean_size": 3.0}, "RPBE against r²SCAN+rVV10": {"on_each_member's_sign": {"agree": 4, "disagree": 0}, "on_each_pair's_order": {"agree": 5, "disagree": 0, "too_close_to_tell": 1}, "mean_difference": -0.298, "mean_absolute_difference_as_percent_of_the_mean_size": 26.5, "mean_absolute_difference_in_changes_between_members_as_percent_of_their_mean_size": 103.8}}}, {"quantity": "the saddle's energy from the gas, in eV", "methods_and_checks": ["A model of a step in thermal atomic layer etching. Materials and reagents are varied systematically, so this pair needn't be a known or workable etch. A star marks what is bound to the surface. Each gas is the one written molecule, though some would condense or form dimers, as those of Al and Ga do strongly. Plane-wave PAW DFT on slabs in the DFT code, with no zero-point terms. A learned potential proposed the structures, r²SCAN+rVV10 converged them, and any other method is a single point on those. This sort missed our check against the temperatures at which chlorosilanes begin to exchange Cl for F on fluoride powders, which tests only an order. Over 14 cases, the path's highest point over the free reagent in r²SCAN+rVV10 put 16 of 22 like pairs (73%) in the measured order, where the mark was 75% and chance gives 50%. No other reagent or sort of surface was tested. Si(CH₃)₄, which doesn't react, lay above SiCl₄ on 5 of the 5 fluorides that have both values, where the mark was 5 of 6. No single step's measured barrier was found. RPBE has no dispersion term, so can put a state that dispersion binds, as it does a large adsorbed molecule, far too high. The methods' agreement is therefore also counted without it. A search with twice the effort and another seed led DFT to a highest saddle or a product over 0.1 eV lower in 8 of 28 repeated cases (by up to 1.19 eV), and to another sort of outcome in 3. On bare oxides alone, it found a lower one in 4 of 7. "], "members": [{"member": "GaF₃(01-12) at its fivefold site", "note": "F* + SiCl₂(CH₃)₂ → Cl* + SiFCl(CH₃)₂. Si goes to a terminal F that isn't bonded to that Ga atom. Once the gas had left, the ligand moved to another atom.", "r²SCAN+rVV10": -0.66, "HSE06-D3(BJ)": -0.48, "rev-vdW-DF2": -0.42, "RPBE": 0.77, "ωB97M-V": -0.62}, {"member": "GaF₃(01-12) at its sixfold site", "note": "F* + SiCl₂(CH₃)₂ → Cl* + SiFCl(CH₃)₂. Si goes to a terminal F of the same Ga atom. Another pose relaxed to a reacted state, so there may be an easier way. DFT also followed a path whose top lies 0.62 eV lower. Its path's highest saddle is another motion's."}, {"member": "GaF₃(01-12) with one added GaF₃ unit", "note": "F* + SiCl₂(CH₃)₂ → Cl* + SiFCl(CH₃)₂. Si goes to a bridging F of the same Ga atom. The path starts with the metal atom's site already opened, whose barrier is unknown. No path was converged up to one of its minima, so a higher saddle may lie there. Its own record lists a doubt.", "r²SCAN+rVV10": 0.17, "HSE06-D3(BJ)": 0.24, "rev-vdW-DF2": 0.27, "RPBE": 1.38, "ωB97M-V": 0.19}, {"member": "amorphous GaF₃", "note": "F* + SiCl₂(CH₃)₂ → Cl* + SiFCl(CH₃)₂. Si goes to a terminal F of the same Ga atom. Its own record lists a doubt.", "r²SCAN+rVV10": -0.33, "HSE06-D3(BJ)": -0.25, "rev-vdW-DF2": -0.24, "RPBE": 0.6, "ωB97M-V": -0.31}], "agreement": {"margin": 0.03, "all methods but RPBE": {"on_each_member's_sign": {"agree": 3, "disagree": 0}, "on_each_pair's_order": {"agree": 3, "disagree": 0}}, "all methods": {"on_each_member's_sign": {"agree": 1, "disagree": 2}, "on_each_pair's_order": {"agree": 2, "disagree": 1}}, "HSE06-D3(BJ) against r²SCAN+rVV10": {"on_each_member's_sign": {"agree": 3, "disagree": 0}, "on_each_pair's_order": {"agree": 3, "disagree": 0}, "mean_difference": 0.11, "mean_absolute_difference_as_percent_of_the_mean_size": 28.4, "mean_absolute_difference_in_changes_between_members_as_percent_of_their_mean_size": 13.3}, "rev-vdW-DF2 against r²SCAN+rVV10": {"on_each_member's_sign": {"agree": 3, "disagree": 0}, "on_each_pair's_order": {"agree": 3, "disagree": 0}, "mean_difference": 0.143, "mean_absolute_difference_as_percent_of_the_mean_size": 37.1, "mean_absolute_difference_in_changes_between_members_as_percent_of_their_mean_size": 18.1}, "ωB97M-V against r²SCAN+rVV10": {"on_each_member's_sign": {"agree": 3, "disagree": 0}, "on_each_pair's_order": {"agree": 3, "disagree": 0}, "mean_difference": 0.0267, "mean_absolute_difference_as_percent_of_the_mean_size": 6.9, "mean_absolute_difference_in_changes_between_members_as_percent_of_their_mean_size": 2.4}, "RPBE against r²SCAN+rVV10": {"on_each_member's_sign": {"agree": 1, "disagree": 2}, "on_each_pair's_order": {"agree": 2, "disagree": 1}, "mean_difference": 1.19, "mean_absolute_difference_as_percent_of_the_mean_size": 307.8, "mean_absolute_difference_in_changes_between_members_as_percent_of_their_mean_size": 60.2}}}, {"quantity": "the adsorption energy, in eV", "methods_and_checks": ["A model of a step in thermal atomic layer etching. Materials and reagents are varied systematically, so this pair needn't be a known or workable etch. A star marks what is bound to the surface. Each gas is the one written molecule, though some would condense or form dimers, as those of Al and Ga do strongly. Plane-wave PAW DFT on slabs in the DFT code, with no zero-point terms. A learned potential proposed the structures, r²SCAN+rVV10 converged them, and any other method is a single point on those. This sort missed our check against the temperatures at which chlorosilanes begin to exchange Cl for F on fluoride powders, which tests only an order. Over 14 cases, the path's highest point over the free reagent in r²SCAN+rVV10 put 16 of 22 like pairs (73%) in the measured order, where the mark was 75% and chance gives 50%. No other reagent or sort of surface was tested. Si(CH₃)₄, which doesn't react, lay above SiCl₄ on 5 of the 5 fluorides that have both values, where the mark was 5 of 6. No single step's measured barrier was found. RPBE has no dispersion term, so can put a state that dispersion binds, as it does a large adsorbed molecule, far too high. The methods' agreement is therefore also counted without it. A search with twice the effort and another seed led DFT to a highest saddle or a product over 0.1 eV lower in 8 of 28 repeated cases (by up to 1.19 eV), and to another sort of outcome in 3. On bare oxides alone, it found a lower one in 4 of 7. "], "members": [{"member": "GaF₃(01-12) at its fivefold site", "note": "F* + SiCl₂(CH₃)₂ → Cl* + SiFCl(CH₃)₂. Once the gas had left, the ligand moved to another atom.", "r²SCAN+rVV10": -1.12, "HSE06-D3(BJ)": -0.99, "rev-vdW-DF2": -0.9, "RPBE": 0.13, "ωB97M-V": -1.06}, {"member": "GaF₃(01-12) at its sixfold site", "note": "F* + SiCl₂(CH₃)₂ → Cl* + SiFCl(CH₃)₂. Its own record lists a doubt.", "r²SCAN+rVV10": -1.11, "HSE06-D3(BJ)": -0.99, "rev-vdW-DF2": -0.9, "RPBE": 0.13, "ωB97M-V": -1.06}, {"member": "GaF₃(01-12) with one added GaF₃ unit", "note": "F* + SiCl₂(CH₃)₂ → Cl* + SiFCl(CH₃)₂. Its own record lists a doubt.", "r²SCAN+rVV10": -1.09, "HSE06-D3(BJ)": -0.94, "rev-vdW-DF2": -0.85, "RPBE": 0.3, "ωB97M-V": -1.03}, {"member": "amorphous GaF₃", "note": "F* + SiCl₂(CH₃)₂ → Cl* + SiFCl(CH₃)₂. Its own record lists a doubt.", "r²SCAN+rVV10": -0.67, "HSE06-D3(BJ)": -0.56, "rev-vdW-DF2": -0.54, "RPBE": 0.24, "ωB97M-V": -0.61}], "agreement": {"margin": 0.03, "all methods but RPBE": {"on_each_member's_sign": {"agree": 4, "disagree": 0}, "on_each_pair's_order": {"agree": 3, "disagree": 0, "too_close_to_tell": 3}}, "all methods": {"on_each_member's_sign": {"agree": 0, "disagree": 4}, "on_each_pair's_order": {"agree": 2, "disagree": 1, "too_close_to_tell": 3}}, "HSE06-D3(BJ) against r²SCAN+rVV10": {"on_each_member's_sign": {"agree": 4, "disagree": 0}, "on_each_pair's_order": {"agree": 3, "disagree": 0, "too_close_to_tell": 3}, "mean_difference": 0.128, "mean_absolute_difference_as_percent_of_the_mean_size": 12.8, "mean_absolute_difference_in_changes_between_members_as_percent_of_their_mean_size": 9.5}, "rev-vdW-DF2 against r²SCAN+rVV10": {"on_each_member's_sign": {"agree": 4, "disagree": 0}, "on_each_pair's_order": {"agree": 3, "disagree": 0, "too_close_to_tell": 3}, "mean_difference": 0.2, "mean_absolute_difference_as_percent_of_the_mean_size": 20.1, "mean_absolute_difference_in_changes_between_members_as_percent_of_their_mean_size": 24.8}, "ωB97M-V against r²SCAN+rVV10": {"on_each_member's_sign": {"agree": 4, "disagree": 0}, "on_each_pair's_order": {"agree": 3, "disagree": 0, "too_close_to_tell": 3}, "mean_difference": 0.0575, "mean_absolute_difference_as_percent_of_the_mean_size": 5.8, "mean_absolute_difference_in_changes_between_members_as_percent_of_their_mean_size": 2.2}, "RPBE against r²SCAN+rVV10": {"on_each_member's_sign": {"agree": 0, "disagree": 4}, "on_each_pair's_order": {"agree": 2, "disagree": 1, "too_close_to_tell": 3}, "mean_difference": 1.2, "mean_absolute_difference_as_percent_of_the_mean_size": 120.1, "mean_absolute_difference_in_changes_between_members_as_percent_of_their_mean_size": 105.8}}}, {"quantity": "the reaction energy, in eV", "methods_and_checks": ["A model of a step in thermal atomic layer etching. Materials and reagents are varied systematically, so this pair needn't be a known or workable etch. A star marks what is bound to the surface. Each gas is the one written molecule, though some would condense or form dimers, as those of Al and Ga do strongly. Plane-wave PAW DFT on slabs in the DFT code, with no zero-point terms. A learned potential proposed the structures, r²SCAN+rVV10 converged them, and any other method is a single point on those. This sort missed our check against the temperatures at which chlorosilanes begin to exchange Cl for F on fluoride powders, which tests only an order. Over 14 cases, the path's highest point over the free reagent in r²SCAN+rVV10 put 16 of 22 like pairs (73%) in the measured order, where the mark was 75% and chance gives 50%. No other reagent or sort of surface was tested. Si(CH₃)₄, which doesn't react, lay above SiCl₄ on 5 of the 5 fluorides that have both values, where the mark was 5 of 6. No single step's measured barrier was found. RPBE has no dispersion term, so can put a state that dispersion binds, as it does a large adsorbed molecule, far too high. The methods' agreement is therefore also counted without it. A search with twice the effort and another seed led DFT to a highest saddle or a product over 0.1 eV lower in 8 of 28 repeated cases (by up to 1.19 eV), and to another sort of outcome in 3. On bare oxides alone, it found a lower one in 4 of 7. "], "members": [{"member": "GaF₃(01-12) at its fivefold site", "note": "F* + SiCl₂(CH₃)₂ → Cl* + SiFCl(CH₃)₂. Once the gas had left, the ligand moved to another atom. A first search with the ligand held on the reacting atom put it 0.2 eV higher in r²SCAN+rVV10.", "r²SCAN+rVV10": -0.68, "HSE06-D3(BJ)": -0.69, "rev-vdW-DF2": -0.66, "RPBE": -0.53, "ωB97M-V": -0.72}, {"member": "GaF₃(01-12) at its sixfold site", "note": "F* + SiCl₂(CH₃)₂ → Cl* + SiFCl(CH₃)₂. Its own record lists a doubt.", "r²SCAN+rVV10": -0.68, "HSE06-D3(BJ)": -0.68, "rev-vdW-DF2": -0.66, "RPBE": -0.53, "ωB97M-V": -0.71}, {"member": "GaF₃(01-12) with one added GaF₃ unit", "note": "F* + SiCl₂(CH₃)₂ → Cl* + SiFCl(CH₃)₂. The surface after is in the lowest form that was found with the ligand on that atom, and not the path's own. Its own record lists a doubt.", "r²SCAN+rVV10": -0.78, "rev-vdW-DF2": -0.76, "RPBE": -0.74, "HSE06-D3(BJ)": -0.79, "ωB97M-V": -0.81}, {"member": "amorphous GaF₃", "note": "F* + SiCl₂(CH₃)₂ → Cl* + SiFCl(CH₃)₂. Its own record lists a doubt.", "r²SCAN+rVV10": -0.83, "HSE06-D3(BJ)": -0.83, "rev-vdW-DF2": -0.81, "RPBE": -0.74, "ωB97M-V": -0.86}], "agreement": {"margin": 0.03, "all methods but RPBE": {"on_each_member's_sign": {"agree": 4, "disagree": 0}, "on_each_pair's_order": {"agree": 5, "disagree": 0, "too_close_to_tell": 1}}, "all methods": {"on_each_member's_sign": {"agree": 4, "disagree": 0}, "on_each_pair's_order": {"agree": 4, "disagree": 0, "too_close_to_tell": 2}}, "HSE06-D3(BJ) against r²SCAN+rVV10": {"on_each_member's_sign": {"agree": 4, "disagree": 0}, "on_each_pair's_order": {"agree": 5, "disagree": 0, "too_close_to_tell": 1}, "mean_difference": -0.005, "mean_absolute_difference_as_percent_of_the_mean_size": 0.7, "mean_absolute_difference_in_changes_between_members_as_percent_of_their_mean_size": 7.3}, "rev-vdW-DF2 against r²SCAN+rVV10": {"on_each_member's_sign": {"agree": 4, "disagree": 0}, "on_each_pair's_order": {"agree": 5, "disagree": 0, "too_close_to_tell": 1}, "mean_difference": 0.02, "mean_absolute_difference_as_percent_of_the_mean_size": 2.7, "mean_absolute_difference_in_changes_between_members_as_percent_of_their_mean_size": 0.0}, "ωB97M-V against r²SCAN+rVV10": {"on_each_member's_sign": {"agree": 4, "disagree": 0}, "on_each_pair's_order": {"agree": 5, "disagree": 0, "too_close_to_tell": 1}, "mean_difference": -0.0325, "mean_absolute_difference_as_percent_of_the_mean_size": 4.4, "mean_absolute_difference_in_changes_between_members_as_percent_of_their_mean_size": 5.5}, "RPBE against r²SCAN+rVV10": {"on_each_member's_sign": {"agree": 4, "disagree": 0}, "on_each_pair's_order": {"agree": 4, "disagree": 0, "too_close_to_tell": 2}, "mean_difference": 0.108, "mean_absolute_difference_as_percent_of_the_mean_size": 14.5, "mean_absolute_difference_in_changes_between_members_as_percent_of_their_mean_size": 70.9}}}]}